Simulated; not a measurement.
{"formula": "NbPd2Ag", "space_group": "P4/mmm", "property": "optical response and colour of a metal", "method": {"name": "r²SCAN", "program": "dft", "known_error": "In our tests on 21 metals, its reflectance near 633 nm missed the measured one by 4 percentage points in the median, but by 19 to 28 in copper, TiN and AuAl₂, and in an earlier test by 38 in VN."}, "notes": ["The spectrum is that of independent particles, without local fields or spin–orbit coupling. The free electrons' damping isn't calculated, but taken as 0.1 eV. The transitions between bands are smeared by 0.1 eV, and their lifetimes, which would smooth peaks and dips, are left out.", "A reflectance is a flat surface's at normal incidence, and the colour is that of its mirror reflection in daylight. They and ε are means over polarisations. The film is free-standing and has that mean ε, and the sunlight is AM1.5G. The sphere is far smaller than the wavelength, and a value for a range is a mean over photon energy. The dip is the lowest clear local minimum from 390 to 750 nm, and its place is only rough.", "r²SCAN puts the filled d bands of Ag too high, so any transitions from them begin too low, in a true metal by some tenths of an eV.", "The lowest plasmon is taken as the first energy at which ε₁ rises through zero with an ε₂ under 2, or under 5 if that zero is sharp. The strongest peak of energy loss can lie far higher. Over 8 eV ε₁ often grazes zero, so the plasmon can be many eV wide, and another zero could have counted. Its energy hasn't been tested against measurement."], "values": {"unscreened_plasma_energy_of_free_electrons_eV": 5.94, "least_unscreened_plasma_energy_over_polarisations_eV": 5.39, "polarisation_of_plasmon_and_onset": "across c", "lowest_plasmon_eV": 9.81, "interband_onset_eV": null, "reflectance_percent": {"450 nm": 49, "550 nm": 55, "633 nm": 57, "650 nm": 58}, "permittivity_at_633_nm": {"ε1": -4.5, "ε2": 17}, "dip_in_reflectance": {"wavelength_nm": 470, "reflectance_percent": 48}, "interband_ε2": {"0.5 eV": 79, "0.75 eV": 44, "1 eV": 30, "1.25 eV": 29, "1.5 eV": 27, "2 eV": 17, "3 eV": 20, "5 eV": 8.2}, "plasmonic_quality_−ε1/ε2_at_633_nm": 0.27, "colour_CIELAB": {"L*": 79, "a*": 2, "b*": 5, "C*": 5}, "sunlight_absorbed_by_an_opaque_piece_percent": 35, "daylight_through_a_10_nm_film_percent": 27, "width_of_hyperbolic_range_eV": 0.0, "absorption_of_a_small_sphere_in_water_um2_per_um3": {"400 to 700 nm": 15, "700 to 1350 nm": 4.5}, "mean_interband_ε2_from_800_to_2500_nm": 37}, "structure": {"cell": {"a": 2.86, "c": 7.898}, "sites": [["Nb", "1a", 0, 0, 0], ["Pd", "2h", 0.5, 0.5, 0.2421], ["Ag", "1b", 0, 0, 0.5]], "relaxed_in": "r²SCAN", "starting_structure": "a calculated one from the Alexandria database"}, "ground_state": {"method": "r²SCAN", "program": "dft", "energy_above_hull_meV_per_atom": 86, "magnetic_order": "none"}, "notes_on_the_results": {"notes": ["The free electrons' plasma energy is 5.94 eV (6.2 across c and 5.4 along c). The plasmon is given for light polarised across c, where the crystal conducts best. With the transitions between bands, the lowest plasmon lies at 9.81 eV, where that polarisation's ε₁ rises through zero and ε₂, with the free electrons' part, is 1.8.", "Up to 8 eV, the mean ε₂ of the transitions between bands has a local peak of 20 at 3.0 eV. For light polarised across c, the ε₂ of the transitions between bands is already over 1 at 0.3 eV, the lowest energy that is looked at, so no onset is given. A clear window, in which it stays under 1 just above the plasmon, is looked for only where the plasmon lies under 5 eV.", "At 633 nm, depending on the polarisation, it reflects 58% across c and 55% along c, a contrast of 3 points.", "Between 0.5 and 5 eV, a small sphere of it in water absorbs with its most prominent peak at 2.37 eV, where its cross-section for each volume is 18 μm² per μm³ and ε is −0.97 + 10i for the polarisation that absorbs most. By 5 eV that cross-section has risen further, to 65. The sphere's plasmon needs ε₁ near −3.5 and a small ε₂.", "From 2.41 eV to 3.09 eV, ε₁ is negative for one polarisation and positive for another. But to count as hyperbolic it has to be larger in size than ε₂ in both, and no such range is 0.05 eV wide. Within that stretch it comes nearest at 3.00 eV, where ε is −4.3 + 20i across c and 4.2 + 21i along c."]}, "run_times": {"this_property": ["r²SCAN single point with independent-particle optics (4 atoms, 968 k-points, 484-point k-mesh for the optics, 71 bands, k·p interpolation between the k-points): 43 s on 4 vCPUs (AMD EPYC)."]}}